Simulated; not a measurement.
{"formula": "BaCe2O4", "space_group": "Pnma", "property": "effective masses", "method": {"name": "r²SCAN+U without spin–orbit coupling or phonons, as the bare bands' conductivity masses, averaged over each edge's carriers at 300 K", "program": "The DFT code and BoltzTraP2 26.3.1"}, "notes": ["A carrier's mass is the harmonic mean over directions.", "The distance to the next band is the least at one k-point, among the states within 0.1 eV of the edge.", "A density-of-states mass is that of one band with both spins which would hold as many carriers.", "The moments are held in their order, which a real crystal may have lost at 300 K. Another order, even of nearly the same energy, can halve or double a heavy mass.", "Values are capped at 50 mₑ. A heavier mass is only rough, and the interpolation's noise can make it far too light.", "These masses can depend strongly on the U, and with the same U two codes differed by a quarter in one of our tests. Real carriers in such a crystal may hop as small polarons, which are left out.", "Coordinates of k are in the reciprocal axes of the conventional cell.", "The remaining notes are on the crystal's structure and ground state.", "In our tests on UO₂, CeO₂ and CeF₃, the gap in r²SCAN+U was about 1 to 3 eV too narrow (against the measured gaps in Chen and Kaltsoyannis, J. Phys. Chem. C 126, 11426, 2022; Lukens et al., Chemical Science, 2023; and Itoh et al., Journal of Luminescence, 2009).", "r²SCAN+U can choose the wrong magnetic order, or give one to a crystal that really has none."], "caution": "Some of these results are doubtful; see the notes after them.", "structure": {"cell": {"a": 10.675, "b": 3.645, "c": 12.57}, "sites": [["Ba", "4c", 0.249, 0.25, 0.1472], ["Ce", "4c", 0.0766, 0.25, 0.8878], ["Ce", "4c", 0.0795, 0.25, 0.3874], ["O", "4c", 0.0706, 0.25, 0.5765], ["O", "4c", 0.2878, 0.25, 0.8256], ["O", "4c", 0.3768, 0.25, 0.5181], ["O", "4c", 0.4857, 0.25, 0.2834]], "relaxed_in": "r²SCAN+U (U = 1 eV on Ce)", "starting_structure": "a calculated one from the Materials Project"}, "values": {"electron_mass_mₑ": 0.81, "electron_masses_by_direction_mₑ": {"along b": 0.65, "along c": 0.82, "along a": 1.1}, "electron_density_of_states_mass_mₑ": 0.51, "effective_density_of_conduction_states_at_300_K_per_cm3": 9.2e+18, "conduction_bottom_at": "Γ", "distance_to_the_next_conduction_band_of_its_spin_eV": 0.37, "distance_to_the_conduction_bottom_of_the_other_spin_eV": 0.14, "hole_mass_mₑ": 28, "hole_masses_by_direction_mₑ": {"along b": 9.4, "along c": "over 50", "along a": "over 50"}, "hole_density_of_states_mass_mₑ": 17, "effective_density_of_valence_states_at_300_K_per_cm3": 1.7e+21, "valence_top_at": "near k = (0.08, 0.43, 0.11)", "distance_to_the_next_valence_band_of_its_spin_eV": 0.0, "distance_to_the_valence_top_of_the_other_spin_eV": "over 3"}, "ground_state": {"method": "r²SCAN+U", "program": "dft", "energy_above_hull_meV_per_atom": 0, "magnetic_order": "ferromagnetic", "kind_of_order_is_decided_in_this_method": false}, "notes_on_the_results": {"notes": ["Holes, whose edge lies at a point near k = (0.08, 0.43, 0.11): 9.40 mₑ along b, 750 along c and 1100 along a, with a harmonic mean of 27.6. Their density-of-states mass, that of one band with both spins which would hold as many carriers as all their valleys do, is 16.8 mₑ. At the edge's own wavevector, the next band of its spin lies 0.01 eV lower. Among the states within 0.1 eV of the edge, that vertical distance falls to zero. The other spin's edge lies about 3.04 eV lower.", "The gap of these bands, 0.58 eV, is well under HSE06's, 1.99, so their edges may be other states than the real ones, or have other shapes.", "The conduction band may be cerium's 4f, which r²SCAN misplaces.", "The remaining notes are on the crystal's structure and ground state.", "Learned potentials relaxed some other structures of this formula and put them higher, and DFT didn't calculate them, so one may still be lower.", "The magnetic order is undecided, since the lowest states are too close to rank with confidence.", "The gap depends on the order: in r²SCAN+U and on the same k-points, another state, with opposed spins and no net moment, has a gap that is 0.12 eV wider."], "on_the_method": {"known_error": "We have no test on magnets or on bands as narrow as its holes', whose masses depend strongly on the functional and the U, and whose real carriers often hop as small polarons."}}, "run_times": {"this_property": ["r²SCAN+U single point with band energies, 7 runs (28 atoms, 96 k-points, spin-polarised): from 2.4 min (bands at 1 k-point) to 8.4 min (bands at 165 k-points) on 16 vCPUs (AMD EPYC), summing to 33 min.", "BoltzTraP2, band interpolation and Boltzmann transport (28 atoms, 12 bands, 331 irreducible k-points): 8 s on 4 vCPUs (AMD EPYC).", "Together these used 8.9 vCPU-hours."]}}